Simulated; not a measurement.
{"formula": "SrCr2F6", "space_group": "C2/m", "property": "magnetic ordering temperature, exchange couplings and magnons", "method": {"name": "r²SCAN+U (U = 1 eV on Cr) fit to collinear orders' energies, with a classical Monte Carlo", "program": "The DFT code and UppASD 6.0.2", "known_error": "On oxides and fluorides with a U it was mostly too low, and came within a quarter of the measured ordering temperature for 7 of 9 in our first test but only 1 of 11 in a second, where it gave 0.1 to 2 times the measured one, and it was far too high for a ferromagnetic iodide."}, "notes": ["The couplings are from the energies of collinear orders, with the relaxed crystal held. 16 runs were made, in cells of up to 18 atoms. The k-meshes have 36 to 72 points.", "The magnons are from linear spin-wave theory without anisotropy.", "The Curie–Weiss temperature is much rougher than an ordering temperature, and can have the wrong sign where couplings compete.", "A coupling's neighbours are the number of such pairs that an atom of its first site has, on average.", "With the same couplings, quantum spins S would have mean-field and Curie–Weiss temperatures (S + 1)/S times as large as these classical ones.", "With a U the couplings and magnons may still be too strong. Classical spins order too low, which can hide that in the temperature.", "The remaining notes are on the crystal's structure and ground state.", "In our tests on five chlorides and bromides, the gap in r²SCAN with a U was up to 1.5 eV too narrow. We have tested no fluoride, whose gap may be several eV too narrow.", "r²SCAN+U can choose the wrong magnetic order, or give one to a crystal that really has none."], "caution": "The crystal's structure or ground state is in some doubt; see the notes after the results.", "structure": {"cell": {"a": 5.936, "b": 9.096, "c": 5.14, "beta": 94.42}, "sites": [["Sr", "2a", 0, 0, 0], ["Cr", "4h", 0, 0.3325, 0.5], ["F", "4i", 0.3561, 0, 0.2876], ["F", "8j", 0.1556, 0.1824, 0.7218]], "relaxed_in": "r²SCAN+U (U = 1 eV on Cr)", "starting_structure": "a calculated one from the Alexandria database"}, "values": {"neel_temperature_K": 16, "mean_field_temperature_K": 41, "curie_weiss_temperature_K": -6.3, "model_keeps_the_order": true, "magnon_bandwidth_meV": 6.7, "fastest_magnon_speed_km_per_s": 1.4, "slowest_magnon_speed_km_per_s": 0.29, "mean_spins_with_what_they_induce_μB": {"Cr": 4.0}, "chief_couplings": [{"pair": "Cr–Cr", "distance_Å": 3.05, "neighbours": 1, "spins": "opposed", "J_meV": -6.08}, {"pair": "Cr–Cr", "distance_Å": 3.33, "neighbours": 2, "spins": "parallel", "J_meV": 2.14}, {"pair": "Cr–Cr", "distance_Å": 5.14, "neighbours": 2, "spins": "parallel", "J_meV": 0.03}, {"pair": "Cr–Cr", "distance_Å": 5.93, "neighbours": 2, "spins": "parallel", "J_meV": 0.05}, {"pair": "Cr–Cr", "distance_Å": 5.93, "neighbours": 2, "spins": "parallel", "J_meV": 0.01}]}, "ground_state": {"method": "r²SCAN+U", "program": "dft", "energy_above_hull_meV_per_atom": 71, "magnetic_order": "antiferromagnetic"}, "notes_on_the_results": {"notes": ["They are fitted to E = −Σ J e·e over pairs of unit vectors, so a positive J favours parallel spins. There are 7 couplings, out to 6.0 Å, which take in those of longer bonds. Of the couplings, 2 are too small to tell from none, and taken as none. The fit misses the energies by 0.02 meV per spin, where those energies span 10 meV per spin.", "All of one atom's couplings add up to: Cr +10.5 meV. In such a sum each counts as positive where it favours this order. In the model, parallel spins lie 6.1 meV per spin above this order, with the structure held.", "In the model this order is stable against every small turn, so no spiral, canting or other order lies lower.", "The remaining notes are on the crystal's structure and ground state.", "The lowest calculated mixture of competing phases rests on the fitted energy of Cr, with which that metal's compounds are usually off by 0.1 eV for each of its atoms, and seldom by over 0.3. Alloys and other metal-rich compounds of Cr are left out in r²SCAN+U, and one of them might lower the mixture."]}, "run_times": {"this_property": ["r²SCAN+U single point, 11 runs (spin-polarised): from 9 s (9 atoms, 72 k-points) to 30 s (18 atoms, 36 k-points) on 4 vCPUs (AMD EPYC), summing to 3.4 min.", "r²SCAN+U single point, 5 runs (18 atoms, spin-polarised): from 8 s (40 k-points) to 11 s (45 k-points) on 16 vCPUs (AMD EPYC), summing to 46 s.", "UppASD, classical Heisenberg Monte Carlo temperature scan with the model's ground state and spin waves (4 spins and 18 couplings per cell, supercells of some thousands of spins): 26 s on 16 vCPUs (AMD EPYC).", "Together these used 33 vCPU-minutes."]}}